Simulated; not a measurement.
{"formula": "BSF", "space_group": "Amm2", "property": "spin–orbit splittings at the band edges", "method": {"name": "r²SCAN with spin–orbit coupling", "program": "dft", "known_error": "In our tests on 11 semiconductors with no atom heavier than tellurium, r²SCAN's split-off energies were typically 5% under the measured ones (in Carrier and Wei, arXiv:cond-mat/0403409), while its gaps are usually too narrow, and its spin splittings have had only one test against measurement (Sakano et al., arXiv:1205.3005)."}, "notes": ["The bands, and so the gap, were made self-consistent with spin–orbit coupling, with no atom moved.", "Coordinates of k are in the reciprocal axes of the conventional cell.", "The remaining notes are on the crystal's structure and ground state.", "The gap in r²SCAN+rVV10 is typically 20 to 30% too narrow, by our tests."], "structure": {"cell": {"a": 2.975, "b": 6.298, "c": 5.423}, "sites": [["B", "2a", 0, 0, 0], ["S", "2b", 0.5, 0, 0.1938], ["F", "2a", 0, 0, 0.7577]], "relaxed_in": "r²SCAN+rVV10", "starting_structure": "a calculated one from the Alexandria database"}, "values": {"r²SCAN_gap_without_the_coupling_eV": 2.95, "r²SCAN_gap_with_the_coupling_eV": 2.95, "valence_top_at": "zone-boundary point k = (0.5, 0, 0)", "conduction_bottom_at": "zone-boundary point k = (0.5, 0.5, 0.5)", "valence_spin_splitting_meV": 0, "valence_spin_splitting_coefficient_α_eV_Å": "under 0.05", "conduction_spin_splitting_meV": 0, "conduction_spin_splitting_coefficient_α_eV_Å": "under 0.05"}, "ground_state": {"method": "r²SCAN+rVV10", "program": "dft", "energy_above_hull_meV_per_atom": 62, "magnetic_order": "none"}, "notes_on_the_results": {"notes": ["Without the coupling, neither edge is a threefold level that lies clear of the other bands, so no split-off energy is given.", "Spins at the valence edge: the band's two branches lie within 1 meV of each other. Near the zone-boundary point k = (0.5, 0, 0) they have no splitting that is linear in k, or one with a coefficient under 0.05 eV Å. The fit gives about 0.018, which is too small to be resolved here.", "Spins at the conduction edge: the band's two branches lie within 1 meV of each other. Near the zone-boundary point k = (0.5, 0.5, 0.5) they have no splitting that is linear in k, or one with a coefficient under 0.05 eV Å. The fit gives about 0.005, which is too small to be resolved here.", "The remaining notes are on the crystal's structure and ground state.", "The crystal lies 62 meV per atom above another structure of this formula, one from our own calculations in space group P3m1, whose strongest bonds, judged by their lengths, form layers."]}, "run_times": {"this_property": ["r²SCAN single point, 2 runs (3 atoms): 5 s (180 k-points) and 8 s (792 k-points) on 4 vCPUs (AMD EPYC).", "r²SCAN single point with band energies, 3 runs (3 atoms, 180 k-points): from 5 s (bands at 29 k-points) to 8 s (bands at 187 k-points) on 4 vCPUs (AMD EPYC), summing to 18 s.", "r²SCAN+SOC single point with band energies (3 atoms, 180 k-points, with a search for the band edges over many further k-points): 10 s on 4 vCPUs (AMD EPYC).", "Together these used 2.7 vCPU-minutes."]}}